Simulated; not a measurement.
{"formula": "Rb2LiPuBr6", "space_group": "P2_1/c", "property": "Bader charges", "method": {"name": "r²SCAN+U (U = 1 eV on Pu), with Bader's analysis of the density", "program": "our DFT code", "known_error": "In our tests on over 100 crystals, our DFT code's and VASP's mean charges of an element differed by 0.01 e in the median, and by about 0.3 e at most, in perchlorates, where our DFT code's match a calculation with all the electrons."}, "notes": ["A Bader charge is not an oxidation state: in a salt it's usually smaller, and in an alloy it also counts how the atoms share the space.", "Our own script averages the atoms' charges, and gives any maximum of the density on a bond between two like atoms of a non-metal or metalloid to those atoms.", "The values leave out spin–orbit coupling.", "The remaining notes are on the crystal's structure and ground state.", "With spin–orbit coupling a gap in r²SCAN+U is usually too narrow, so it needn't be nearer the real one than the gap without.", "r²SCAN+U can choose the wrong magnetic order, or give one to a crystal that really has none."], "caution": "The crystal's structure or ground state is in some doubt; see the notes after the results.", "structure": {"cell": {"a": 7.714, "b": 7.932, "c": 13.455, "beta": 124.74}, "sites": [["Rb", "4e", 0.2329, 0.0567, 0.749], ["Li", "2a", 0, 0, 0], ["Pu", "2d", 0.5, 0, 0.5], ["Br", "4e", 0.1649, 0.2091, 0.4641], ["Br", "4e", 0.2592, 0.7029, 0.4666], ["Br", "4e", 0.3106, 0.009, 0.2432]], "relaxed_in": "r²SCAN+U (U = 1 eV on Pu)", "starting_structure": "a calculated one from the Alexandria database"}, "values": {"mean_charges_e": {"Rb": 0.87, "Li": 0.92, "Pu": 1.94, "Br": -0.77}, "mean_basin_volumes_Å3": {"Rb": 29.9, "Li": 4.1, "Pu": 21.2, "Br": 42.0}}, "ground_state": {"method": "r²SCAN+U", "program": "our DFT code", "energy_above_hull_meV_per_atom": 18, "magnetic_order": "ferromagnetic", "kind_of_order_is_decided_in_this_method": false}, "notes_on_the_results": {"notes": ["The remaining notes are on the crystal's structure and ground state.", "The ground state's moments on plutonium are the spins alone, without the orbital moments that spin–orbit coupling brings. The real moments on plutonium, and their order, may be quite different, or they may vanish.", "The magnetic order is undecided, since the lowest states are too close to rank with confidence. The spins lie 7.7 Å or more apart and hardly couple, so they would be paramagnetic at all but the lowest temperatures."]}, "run_times": {"this_property": ["Our DFT code, r²SCAN+U single point with Bader charges (20 atoms, 72 k-points, spin-polarised): 95 s on 16 vCPUs (Intel Xeon)."]}}